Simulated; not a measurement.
{"material": "amorphous La₃₉Hf₃₃Zr₂₈ oxynitride with 43% N", "nominal_atomic_percent": {"Hf": 13.28, "La": 15.69, "N": 25.7, "O": 34.07, "Zr": 11.26}, "how_its_cells_were_made": "The learned potential PET-MAD-S 1.6 cooled 6 melts of about 99 atoms (starting temperature 4400 to 4500 K) at 96 to 98 K/ps, with its pressure corrected to DFT's, to 45% of their starting temperature, and then to 300 K in a few ps. VASP, in r²SCAN+rVV10 without spin, then relaxed each glass's atoms and volume at 0 K. Springs kept the hot anions from pairing. So fast a quench leaves more disorder than a real glass has, and the composition may really crystallise or unmix.", "cell": "Number 1 of 6. One cell's values scatter about the glass's.", "atoms_in_the_cell": {"Hf": 13, "La": 15, "N": 25, "O": 33, "Zr": 11}, "structure": {"method": "A learned potential's quench, last relaxed in r²SCAN+rVV10 by our DFT code.", "cubic_cell_side_angstrom": 11.308, "positions_angstrom": {"Hf": [[11.16, 10.9, 3.68], [1.38, 2.02, 10.25], [9.64, 6.2, 7.2], [10.61, 7.76, 1.4], [9.01, 2.78, 7.72], [1.03, 4.55, 7.81], [4.16, 7.12, 8.32], [0.37, 2.39, 1.95], [4.11, 1.62, 0.42], [9.25, 2.03, 3.97], [6.84, 8.26, 7.15], [5.59, 10.43, 1.37], [1.33, 7.25, 9.84]], "La": [[0.33, 4.76, 4.39], [7.18, 5.3, 9.65], [3.1, 0.93, 3.73], [6.42, 0.75, 4.57], [3.77, 2.45, 7.36], [6.36, 4.4, 6.0], [1.98, 10.21, 0.34], [9.14, 10.7, 6.61], [3.98, 10.14, 6.79], [5.44, 7.56, 4.15], [8.09, 4.91, 2.63], [0.91, 8.35, 6.63], [4.62, 4.29, 2.61], [6.41, 10.93, 9.32], [9.72, 0.32, 10.33]], "N": [[5.32, 6.96, 6.6], [8.83, 10.07, 8.92], [0.27, 1.71, 4.19], [8.14, 7.19, 8.26], [0.34, 5.99, 0.19], [7.38, 0.23, 0.46], [5.46, 3.27, 0.21], [9.11, 9.21, 0.46], [1.8, 3.95, 2.61], [10.45, 0.64, 1.79], [10.42, 4.36, 8.59], [10.98, 7.22, 8.63], [2.51, 8.32, 8.37], [8.97, 11.3, 4.15], [4.96, 0.99, 2.18], [3.62, 6.68, 2.67], [8.37, 2.41, 5.79], [7.55, 2.42, 2.84], [6.11, 5.35, 3.98], [2.12, 1.51, 0.94], [10.3, 9.18, 3.01], [8.91, 7.02, 2.39], [8.83, 6.55, 10.91], [2.5, 5.45, 8.96], [0.79, 7.05, 2.88]], "O": [[6.23, 6.29, 1.33], [3.33, 2.53, 9.93], [6.98, 9.51, 2.55], [10.18, 3.63, 2.82], [10.41, 1.28, 7.57], [5.05, 6.41, 10.03], [2.8, 8.38, 5.14], [5.37, 8.83, 8.5], [0.18, 10.69, 5.75], [0.83, 0.19, 10.02], [3.57, 5.28, 0.54], [6.75, 10.37, 6.76], [8.48, 3.79, 0.14], [2.55, 0.73, 6.18], [9.36, 5.87, 5.06], [8.02, 1.77, 9.07], [4.75, 0.6, 8.02], [4.87, 2.56, 5.15], [5.95, 8.76, 0.11], [8.12, 4.65, 7.53], [0.43, 5.94, 6.44], [5.22, 4.21, 8.36], [1.4, 2.51, 8.26], [1.49, 3.51, 6.06], [7.46, 8.28, 5.16], [4.4, 11.1, 11.0], [11.21, 2.95, 11.23], [1.71, 10.33, 2.89], [9.94, 8.22, 6.22], [4.56, 10.69, 4.64], [0.19, 8.7, 10.94], [2.65, 7.85, 0.06], [4.05, 9.17, 1.95]], "Zr": [[10.21, 4.83, 10.68], [1.84, 5.7, 1.6], [9.21, 7.85, 4.3], [2.41, 8.3, 3.24], [7.2, 2.26, 0.84], [7.66, 7.78, 0.9], [9.48, 8.25, 9.67], [4.49, 7.32, 0.74], [0.7, 1.47, 6.27], [8.76, 10.62, 2.0], [4.11, 4.44, 10.1]]}}, "density": {"method": "The volume that VASP's r²SCAN+rVV10 gave after the learned potential's quench.", "known_error": "It was 4% from the measured density (root mean square) in 45 oxide glasses and dense films.", "g_per_cm3": 7.22}, "thermal_conductivity": {"method": "Calculated by the harmonic theory of Allen and Feldman, in r²SCAN+rVV10 without spin, by our plane-wave PAW DFT code. That relaxed the cell's atoms again at its volume, to 0.003 eV/Å, and found its force constants by perturbation theory, at 500 eV and Γ. They were interpolated to 4×4×4 wavevectors, with the long-ranged forces of the Born charges. A mode's diffusivity sums its couplings to the others by the heat flux, and we gave that sum's delta function a Gaussian's standard deviation of 0.99 meV, which is four spacings of the lower half of the modes. The modes have Bose–Einstein statistics, and the structure is frozen at every temperature. Anharmonicity, the long free paths of sound waves, any electrons' heat and a film's interfaces are left out.", "known_error": "It usually reads low, and it failed its check on films. For about 55 bulk oxide glasses at room temperature, it gave a median 0.8 of the measured value, and 0.65 to 1.1 for eight in ten. About a quarter of those were measured as diffusivities, which we multiplied by our own heat capacities. For 19 oxide and nitride films the median was 0.8 too, but that range was 0.5 to 1.6, and it predicted the changes between one laboratory's films no better than assuming none. In–Zn and In–Ga–Zn oxides read 0.45 to 0.75, and no oxide of Hf or Zr could be checked. Other temperatures are nearly unchecked, and the cold values can be much lower still, as Si₃N₄'s was at 100 K.", "cautions": ["Some of these results are doubtful; see the notes after them."], "at_300_k_w_per_m_k": 0.786, "along_x_y_and_z_at_300_k_w_per_m_k": [0.851, 0.743, 0.763], "by_temperature_w_per_m_k": {"100 K": 0.407, "150 K": 0.554, "200 K": 0.661, "250 K": 0.735, "300 K": 0.786, "400 K": 0.848, "500 K": 0.881, "600 K": 0.901}, "notes_on_the_results": {"cautions": ["In this cell, the Bragg reflections are near or over our limit for a glass, so there may be some crystalline order."]}}, "dielectric_response": {"method": "Perturbation theory in r²SCAN+rVV10 by our DFT code, on a shifted 2×2×2 mesh, with the ions' part from the harmonic modes at Γ. One soft mode can dominate that part in a cell.", "known_error": "These weren't themselves checked against measurements. In 356 oxide cells both constants were a median 2% above those of a method in VASP, whose static constant erred by about 25% against measured oxides. That one was 1.6 to 1.8 times too high for five of nine films with much La or Zr, and only 0.4 to 0.6 of the four highest measured constants, those of Nb₂O₅, SrTa₂O₆, LaLuO₃ and a bismuth borate.", "electronic_dielectric_constant": 5.82, "static_dielectric_constant": 29.7, "mean_born_charges_e": {"Hf": 4.54, "La": 4.25, "N": -3.41, "O": -2.75, "Zr": 4.83}}, "run_times": ["r²SCAN+rVV10 relaxation, perturbation theory with a field and Allen–Feldman sums in our DFT code (97 atoms): 773 s on 16 vCPUs (AMD EPYC)."]}